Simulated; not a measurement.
{"formula": "Ba6Pt2S", "space_group": "R-3", "property": "plasma frequency and Fermi velocity", "method": {"name": "r²SCAN", "program": "The DFT code and BoltzTraP2 26.3.1", "known_error": "In our tests on 28 metals, its plasma frequencies missed the measured ones by 13% in the median and were mostly too high, most of all in the magnets Fe and FeSn, at 1.7 and 2.6 times the measured."}, "notes": ["BoltzTraP2 interpolated the bands from 825 irreducible k-points. The sums over the Fermi surface are at 300 K, without spin–orbit coupling. The plasma frequency is Drude's, unscreened. All electrons are taken to have one mean free path λ, which isn't calculated. Correlations that make electrons heavier are left out."], "structure": {"cell": {"a": 7.92, "c": 23.165}, "sites": [["Ba", "18f", 0.012, 0.3133, 0.9116], ["Pt", "6c", 0, 0, 0.1745], ["S", "3a", 0, 0, 0]], "relaxed_in": "r²SCAN", "starting_structure": "a calculated one from the Alexandria database"}, "values": {"plasma_frequency_eV": 2.07, "rms_fermi_velocity_1e5_m_per_s": 3.23, "resistivity_times_mean_free_path_1e-16_ohm_m2": 38.5, "lowest_plasma_frequency_eV": 1.99, "highest_plasma_frequency_eV": 2.1, "resistivity_times_mean_free_path_along_best_axis_1e-16_ohm_m2": 36.9, "resistivity_times_mean_free_path_along_worst_axis_1e-16_ohm_m2": 42.0}, "ground_state": {"method": "r²SCAN", "program": "dft", "energy_above_hull_meV_per_atom": 94, "magnetic_order": "none"}, "notes_on_the_results": {"notes": ["The plasma frequency is 2.10 eV in the ab plane and 1.99 along c, with a root mean square of 2.07. On their own k-mesh, these sums have 0.73 states per eV and atom at the Fermi level.", "The resistivity times λ is 36.9 × 10⁻¹⁶ Ω m² in the ab plane and 42.0 along c, with a harmonic mean of 38.5."]}, "run_times": {"this_property": ["r²SCAN single point with band energies, 7 runs (9 atoms, 100 k-points): from 12 s (bands at 36 k-points) to 45 s (bands at 320 k-points) on 16 vCPUs, summing to 2.7 min.", "BoltzTraP2, band interpolation and Boltzmann transport, 4 runs (9 atoms, 4 bands): from 2 s (36 irreducible k-points) to 4 s (825 irreducible k-points) on 4 vCPUs (AMD EPYC), summing to 11 s.", "Together these used 44 vCPU-minutes."]}}